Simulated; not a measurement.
{"formula": "V2Ni5Rh2", "space_group": "P-1", "property": "electric field gradients and quadrupole couplings", "method": {"name": "r²SCAN", "program": "our DFT code", "known_error": "In our tests on 74 crystals, 83 quadrupole couplings of various elements lay typically 10% from the measured ones, and within 25% four times in five, though small ones can be far off."}, "notes": ["The gradients are for atoms at rest. Vzz is the tensor's principal value of largest size. A coupling is the size of eQVzz/h, for the isotope's tabulated quadrupole moment Q (Stone, IAEA, INDC(NDS)-0833, 2021). A site's number counts its element's sites in the structure's order."], "caution": "Some of these results are doubtful; see the notes after them.", "structure": {"cell": {"a": 4.386, "b": 4.42, "c": 5.742, "alpha": 82.49, "beta": 75, "gamma": 80.57}, "sites": [["V", "2i", 0.2206, 0.4354, 0.1319], ["Ni", "1a", 0, 0, 0], ["Ni", "2i", 0.104, 0.2149, 0.5683], ["Ni", "2i", 0.4451, 0.8912, 0.2094], ["Rh", "2i", 0.3284, 0.666, 0.6746]], "relaxed_in": "r²SCAN", "starting_structure": "a calculated one from the Alexandria database"}, "values": {"sites": {"V": {"Vzz_1e21_V_per_m2": 2.02, "asymmetry": 0.33, "Vzz_axis": "at 32° to its shortest bond (to Ni)", "isotope": "51V", "quadrupole_coupling_size_MHz": 2.54, "highest_NQR_line_MHz": 0.539}, "Ni1": {"Vzz_1e21_V_per_m2": -4.13, "asymmetry": 0.96, "isotope": "61Ni", "quadrupole_coupling_size_MHz": 16.2, "highest_NQR_line_MHz": 9.25}, "Ni2": {"Vzz_1e21_V_per_m2": -2.33, "asymmetry": 0.98, "isotope": "61Ni", "quadrupole_coupling_size_MHz": 9.12, "highest_NQR_line_MHz": 5.24}, "Ni3": {"Vzz_1e21_V_per_m2": 2.58, "asymmetry": 0.43, "isotope": "61Ni", "quadrupole_coupling_size_MHz": 10.1, "highest_NQR_line_MHz": 5.2}, "Rh": {"Vzz_1e21_V_per_m2": 3.35, "asymmetry": 0.89}}}, "ground_state": {"method": "r²SCAN", "program": "our DFT code", "energy_above_hull_meV_per_atom": 103, "magnetic_order": "none"}, "notes_on_the_results": {"notes": ["By Löwdin's projections, V's d orbitals hold 3.91 electrons, and dxy + dx²−y² − (dxz + dyz)/2 − dz² is +0.13, with z along the axis of Vzz. These counts move charge from anions to cations, so they compare only between sites with like neighbours, and to about 0.03 electron. A positive imbalance makes Vzz more positive, but uneven p orbitals, which aren't counted, often outweigh it.", "The gradient at Ni1, Ni2 and Ni3 is less sure than the known error says. In our repeats of gradients over 0.3 × 10²¹ V/m² that passed our other checks, our DFT code's and VASP's sizes differed by over a quarter at 17 of 48 sites of Ni and 12 of 44 of Ir, against 4% of all others.", "At Ni1, Ni2, Ni3 and Rh, a coarser mesh of k-points may change the gradient by up to a quarter, or by 0.04 × 10²¹ V/m² where it is small.", "Where the asymmetry is near 1, Vzz's sign and axis say little."]}, "run_times": {"this_property": ["Our DFT code, r²SCAN single point with electric field gradients, 2 runs (9 atoms): 81 s (1,890 k-points) and 2.0 min (4,104 k-points) on 16 vCPUs (Intel Xeon).", "Our DFT code, r²SCAN single point (9 atoms, 880 k-points): 1.7 min on 16 vCPUs (Intel Xeon).", "Together these used 81 vCPU-minutes."]}}